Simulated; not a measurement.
{"formula": "Ca2Bi2O2S3", "space_group": "C2/m", "property": "relaxed structure and formation energy", "method": {"name": "r²SCAN", "program": "dft", "known_error": "On compounds other than oxides and halides in our tests, it missed measured formation enthalpies by 0.06 eV per atom and volumes by 1.6% on average. Its competing phases and elements may have used any of our builds. Put on one zero, their energies agreed within 0.13 meV per atom in nine of ten, but about one magnetic run in fifty ended in another state."}, "notes": ["The values with spin–orbit coupling rest on a further run, with no atom moved. All the others leave it out. In our tests on four compounds of Pb, formation energies lay 0.12 eV per atom below measured enthalpies on average without the coupling, and 0.03 below with it.", "The hull is built from a list of measured and predicted phases of these elements, in the same method. Most of those were relaxed by a learned potential and then loosely by DFT, which in a few left the potential's cell as it was.", "Without spin–orbit coupling, which lowers free atoms of Tl, Pb, Bi and Po, the cohesive energy is too high.", "A label such as S1 counts that element's sites, in the structure's order.", "Our list of phases has no other structure of this formula, so none was compared.", "Without spin–orbit coupling, the gap in r²SCAN of a compound of Pb, Bi or Po can be far wider than the real one, as it is in PbTe and Bi₂Te₃.", "With spin–orbit coupling a gap in r²SCAN is usually too narrow, so it needn't be nearer the real one than the gap without."], "values": {"formation_energy_eV_per_atom": -1.684, "energy_above_hull_meV_per_atom": 13, "cohesive_energy_eV_per_atom": 4.27, "band_gap_eV": 2.02, "gap_is_direct": true, "least_direct_gap_eV": 2.02, "density_g_per_cm3": 5.3, "volume_Å3_per_atom": 21.82, "magnetic_order": "none", "formation_energy_with_spin_orbit_eV_per_atom": -1.602, "band_gap_with_spin_orbit_eV": 1.52, "least_direct_gap_with_spin_orbit_eV": 1.52, "dimensions_of_bonding": 3, "is_polar": false, "nearest_neighbours_Å": {"Bi–O": 2.12, "Ca–O": 2.28, "Bi–S": 2.74}, "neighbours": {"Ca": "3 O (1 at 2.28 and 2 at 2.37 Å) and 3 S (1 at 2.95 and 2 at 2.98 Å)", "Bi": "1 O at 2.12 Å and 5 S (2 at 2.74, 2 at 2.88 and 1 at 3.40 Å)", "O": "1 Bi at 2.12 Å and 3 Ca (1 at 2.28 and 2 at 2.37 Å)", "S1": "4 Bi at 2.88 Å and 2 Ca at 2.95 Å", "S2": "3 Bi (2 at 2.74 and 1 at 3.40 Å) and 2 Ca at 2.98 Å"}, "shortest_distances_of_other_pairs_Å": {"Ca–Ca": 3.53, "Ca–Bi": 3.69, "Bi–Bi": 3.92}, "lowest_mixture_of_other_formulas": [{"formula": "CaS", "space_group": "Fm-3m", "share_of_atoms": 0.333, "formation_energy_eV_per_atom": -2.461, "structure_is_from": "the Materials Project"}, {"formula": "CaSO4", "space_group": "Cmcm", "share_of_atoms": 0.333, "formation_energy_eV_per_atom": -2.392, "structure_is_from": "the Materials Project"}, {"formula": "Bi2S3", "space_group": "Pnma", "share_of_atoms": 0.185, "formation_energy_eV_per_atom": -0.427, "structure_is_from": "the Materials Project"}, {"formula": "Bi", "share_of_atoms": 0.148}], "energy_above_that_mixture_meV_per_atom": 13}, "structure": {"cell": {"a": 12.805, "b": 3.916, "c": 9.927, "beta": 127.9}, "sites": [["Ca", "4i", 0.1068, 0, 0.361], ["Bi", "4i", 0.292, 0, 0.8559], ["O", "4i", 0.2901, 0, 0.6406], ["S", "2a", 0, 0, 0], ["S", "4i", 0.3955, 0, 0.2637]], "relaxed_in": "r²SCAN", "before_relaxation": {"source": "a calculated one, made by putting other elements into a structure from the Materials Project or the Crystallography Open Database and relaxing it with the learned potential PET-OMat", "space_group": "C2/m", "cell": {"a": 13.004, "b": 3.955, "c": 10.147, "beta": 129.25}, "sites": [["Ca", "4i", 0.1087, 0, 0.3556], ["Bi", "4i", 0.2919, 0, 0.8575], ["O", "4i", 0.2863, 0, 0.6393], ["S", "2a", 0, 0, 0], ["S", "4i", 0.3948, 0, 0.2509]]}}, "notes_on_the_results": {"notes": ["DFT reaches this structure both by itself and after a learned potential has taken the relaxation's first steps. No distortion of lower symmetry was looked for, except any that an order of spins or orbitals brings, so the crystal may be unstable against one.", "Through its 3 O and 3 S, Ca shares edges with 4 Ca and 5 Bi, and corners with 1 Ca (Ca–S–Ca 180°) and 3 Bi. Through its 1 O and 5 S, Bi shares edges with 5 Ca and 5 Bi, and corners with 3 Ca and 2 Bi (Bi–S–Bi 180°).", "The formation energy is relative to fcc Ca, rhombohedral Bi, O₂ molecules and orthorhombic S₈.", "No moments survive from a start with parallel spins.", "The band gap is direct, at the zone-boundary point k = (1, 0, 0). Here k is in the reciprocal axes of the conventional cell."]}, "run_times": {"relaxation_and_ground_state": ["The learned potential PET-MAD, first guess at the structure, which DFT may not use (9 atoms): 15 s on 4 vCPUs (AMD EPYC).", "r²SCAN single point, 4 runs (9 atoms): from 7 s (48 k-points, spin-polarised) to 18 s (30 k-points) on 4 vCPUs (AMD EPYC), summing to 49 s.", "r²SCAN relaxation, 2 runs (9 atoms): 10 s (30 k-points, 7 steps) and 24 s (48 k-points, 8 steps) on 4 vCPUs (AMD EPYC).", "r²SCAN single point with band energies, 2 runs (9 atoms, 48 k-points): 7 s (bands at 5 k-points) and 42 s (bands at 105 k-points) on 4 vCPUs (AMD EPYC).", "r²SCAN+SOC single point with band energies, 2 runs (9 atoms, 30 k-points): 7 s (bands at 11 k-points) and 10 s (with a search for the band edges over many further k-points) on 16 vCPUs (AMD EPYC).", "Together these used 14 vCPU-minutes."]}}